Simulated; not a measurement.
{"formula": "BaSbO(BO3)", "space_group": "Pnma", "property": "point defect", "of": {"defect": "Ba on Sb's site"}, "method": {"name": "DD-RSH-CAM supercell at one k-point, with the atoms held where r²SCAN left them after a search in PBEsol, and corrected for its size", "program": "VASP 6.6.1, with our DFT code for the band gap and the permittivities, and pydefect 0.10.1 for the correction"}, "notes": ["Charges from +3 to −1 were calculated, in a supercell of 56 atoms whose images lie 10.0 Å apart. There, at one mean-value k-point, away from Γ, VASP relaxed 15 defect structures with PBEsol, and then, with r²SCAN, the best at each charge that the defect held. A relaxation stops, often at its first step in the second functional, once it is predicted to gain under 4 meV more in the first or 8 meV in the second, and that gain is counted. One that runs out of steps may have up to 50 meV left. The size correction (after Kumagai and Oba) uses a static permittivity of 7 to over 200 by axis.", "This Ba has no valence electron left to give once the defect's charge is −1, so at +3 the further holes are on the host's atoms. Only the nearest neighbours are listed, so longer bonds may be left out.", "In our tests on nine oxides of Zn, Cd or main-group metals, DD-RSH-CAM's gap was always wider than the measured one, by 0.7 eV on average. So this gap may be too wide, and levels may lie nearer one edge or both than is given.", "The remaining notes are on the crystal's structure and ground state.", "The gap in r²SCAN is typically 20 to 30% too narrow, by our tests."], "caution": "Some of these results are doubtful; see the notes after them.", "values": {"host_band_gap_eV": 6.09, "stable_charges": [3, 0, -1], "transition_levels": [{"charges": "+3/0", "above_valence_band_eV": 2.67, "below_conduction_band_eV": 3.41}, {"charges": "0/-1", "above_valence_band_eV": 2.73, "below_conduction_band_eV": 3.35}]}, "structure": {"cell": {"a": 8.662, "b": 5.076, "c": 9.824}, "sites": [["Ba", "4c", 0.0063, 0.25, 0.1883], ["Sb", "4c", 0.1964, 0.25, 0.5523], ["B", "4c", 0.298, 0.25, 0.9511], ["O", "4c", 0.3036, 0.25, 0.0908], ["O", "4c", 0.4132, 0.25, 0.5802], ["O", "8d", 0.2061, 0.5101, 0.3856]], "relaxed_in": "r²SCAN", "starting_structure": "a guess, made by putting other elements into another crystal's structure, and relaxing or resizing it with learned potentials"}, "ground_state": {"method": "r²SCAN", "program": "our DFT code", "energy_above_hull_meV_per_atom": 0, "magnetic_order": "none"}, "notes_on_the_results": {"notes": ["VASP then ran DD-RSH-CAM on five of the defect's structures and on the perfect cell, with the atoms held. Those are the states that were stable in r²SCAN or might become so, and the hybrid hasn't tested any other charge. The valence-band top is the perfect cell's highest level, moved by r²SCAN's step from its k-point to the true top, and the gap of 6.1 eV is DD-RSH-CAM's by our DFT code. These values leave out spin–orbit coupling, which narrows the ground state's gap by 0.02 eV. DD-RSH-CAM's share of exact exchange falls from 100% at short range to 28% at long range, which is the inverse of the crystal's electronic permittivity, and is half way between at 0.4 Å.", "As the Fermi level rises through the gap, the defect's charge goes from +3 to 0, then −1. (+3/0) lies 2.67 eV above the valence-band top and 3.41 eV below the conduction-band bottom. It takes more than one electron at once (negative U), and there the charge +2 lies 1.25 eV higher and +1 lies 0.94 eV higher. (0/−1) lies 2.73 eV above the valence-band top and 3.35 eV below the conduction-band bottom.", "Counting from the valence-band top, the study from r²SCAN's energies, in HSE06's gap of 4.8 eV, has (+3/−1) at 1.56 eV. That puts (+3/−1) 3.28 eV below HSE06's conduction-band bottom.", "At a charge of −1, it has 5 O at 2.41 to 2.72 Å, where Sb had 5 O at 1.90 to 2.57 Å, and lies 0.6 Å off the site. At a charge of 0, with one unpaired electron and 93% of the atoms' spin on one O, it has 7 O at 2.54 to 3.09 Å and 2 B at 3.03 Å, where Sb had 5 O at 1.90 to 2.57 Å and 2 B at 2.73 Å, and lies 0.6 Å off the site. At a charge of +3, it has 8 O at 2.60 to 3.08 Å and 2 B at 3.09 to 3.15 Å, where Sb had 5 O at 1.90 to 2.57 Å (of which 2 O are now 3.51 to 3.55 Å away), and lies 1.3 Å off the site, and 2 O atoms have moved 2.0 to 2.2 Å off their sites, and two O have formed a bond of 1.48 Å.", "At a charge of +3, DD-RSH-CAM leaves a force of 1.8 eV/Å, net of any in the perfect cell, on an atom, so that state might gain up to some tenths of an eV by relaxing."], "on_the_method": {"known_error": "This sort of defect wasn't checked systematically, but donors' levels deeper than 0.1 eV were 0.4 eV from measured ones on average, and anion vacancies' 0.2 eV."}}, "run_times": {"this_property": ["Our DFT code, r²SCAN DFPT permittivity and Born charges with their ground state (28 atoms, 24 k-points, further k-points of its own for the field's response): 21 s on 16 vCPUs (AMD EPYC).", "Our DFT code, RPA@r²SCAN dielectric matrix at one q-point with its ground state (28 atoms, 2 k-points, 1,802 empty bands, 150 eV screening cutoff): 92 s on 16 vCPUs (Intel Xeon).", "Our DFT code, DD-RSH-CAM single point (28 atoms, 18 k-points): 2.4 min on 16 vCPUs (Intel Xeon).", "Our DFT code, DD-RSH-CAM's screened stand-in single point with band energies (28 atoms, 18 k-points, bands at 3 k-points): 4.2 min on 16 vCPUs (Intel Xeon).", "Our DFT code, r²SCAN single point (28 atoms, 24 k-points): 21 s on 4 vCPUs (Intel Xeon).", "Our DFT code, HSE06 single point with band energies (28 atoms, 18 k-points, bands at 3 k-points): 99 s on 16 vCPUs (Intel Xeon).", "Our DFT code, r²SCAN single point with band energies (28 atoms, 54 k-points, bands at 4 k-points): 33 s on 4 vCPUs (Intel Xeon).", "Our DFT code, r²SCAN DFPT Γ-point phonons, permittivity and Born charges with their ground state (28 atoms, 24 k-points, further k-points of its own for the field's response): 96 s on 16 vCPUs (Intel Xeon).", "pydefect, finite-size charge corrections, 21 runs: 3 to 5 s each on 4 vCPUs, summing to 80 s.", "Its runs, timed or not, include those on the perfect crystal, and the semilocal search for the defect's structures."]}}